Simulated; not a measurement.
{"formula": "KBaYB6O12", "space_group": "R3", "property": "Bader charges", "method": {"name": "r²SCAN, with Bader's analysis of the density", "program": "our DFT code", "known_error": "In our tests on over 100 crystals, our DFT code's and VASP's mean charges of an element differed by 0.01 e in the median, and by about 0.3 e at most, in perchlorates, where our DFT code's match a calculation with all the electrons."}, "notes": ["Sites are numbered by element in the order of the structure's list, and are given only where an element's atoms differ by 0.05 e or more.", "A Bader charge is not an oxidation state: in a salt it's usually smaller, and in an alloy it also counts how the atoms share the space.", "Our own script averages the atoms' charges, and gives any maximum of the density on a bond between two like atoms of a non-metal or metalloid to those atoms.", "The remaining notes are on the crystal's structure and ground state.", "The gap in r²SCAN is typically 20 to 30% too narrow, by our tests."], "values": {"mean_charges_e": {"K": 0.89, "Ba": 1.7, "Y": 2.33, "B": 2.42, "O": -1.62}, "charges_of_unlike_sites_e": {"O1": -1.58, "O2": -1.65, "O3": -1.58, "O4": -1.65}, "mean_basin_volumes_Å3": {"K": 20.1, "Ba": 24.9, "Y": 12.5, "B": 1.6, "O": 16.3}}, "structure": {"cell": {"a": 7.197, "c": 17.538}, "sites": [["K", "3a", 0, 0, -0.0031], ["Ba", "3a", 0, 0, 0.4191], ["Y", "3a", 0, 0, 0.2084], ["B", "9b", 0.0445, 0.2159, 0.7957], ["B", "9b", 0.1689, 0.7205, 0.2936], ["O", "9b", 0.0139, 0.7695, 0.2931], ["O", "9b", 0.0525, 0.2122, 0.6269], ["O", "9b", 0.0799, 0.4149, 0.798], ["O", "9b", 0.1667, 0.7095, 0.4613]], "relaxed_in": "r²SCAN", "starting_structure": "a calculated one from the Materials Project"}, "ground_state": {"method": "r²SCAN", "program": "our DFT code", "energy_above_hull_meV_per_atom": 17, "magnetic_order": "none"}, "run_times": {"this_property": ["Our DFT code, r²SCAN single point with Bader charges (21 atoms, 162 k-points): 19 s on 16 vCPUs (Intel Xeon)."]}}